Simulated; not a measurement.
{"material": "amorphous Sc₂Si₂O₇ on GaN", "family": "amorphous insulators on GaN and silicon carbide", "design": {"channel": "GaN", "host": "Si", "guest": "Sc", "share": 0.5, "nitrogen": 0}, "what": "one cell of amorphous Sc₂Si₂O₇", "formula": "Sc20O70Si20", "method": "Quenched from the melt with the learned potential PET-MAD, which also gave the vibrations, and relaxed with its cell in r²SCAN (our DFT code). The gap with vibrations is from one snapshot, so its difference from the gap at rest is noisy. A gap is at Γ. It passes over one filled level for every 20 anions, and up to as many empty ones that are spread over fewer than ten atoms. The optical permittivity is from r²SCAN in VASP.", "check_against_measurements": {"summary": "Barriers for holes were compared with 18 photoemission values from three groups, mostly of simple oxides on GaN. A change of insulator within one group's values was 0.63 eV off, against 1.03 eV for predicting no change, but among the metal oxides alone it was hardly better than predicting no change. Barriers for electrons failed the same check (1.6 eV off, no better than no change), and oxynitrides, the interface's own dipole and the other properties are unchecked.", "properties": {"barrier for holes": {"bar": "missed, with an error in a change of 0.63 eV, where 0.5 was allowed and predicting no change gives 1.03", "least_change_taken_as_resolved": "0.65 eV"}}, "failed": {"barrier for electrons": "an error in a change of 1.63 eV, against a bar of 0.50 and 1.60 for predicting no change"}}, "known_limit": "Against 12 measured cases on GaN and SiC, ten of this method's conduction edges were within about 0.8 eV, as often high as low. MgO's was about 3 eV too low, and that of an oxide of Al and Ti 1.5 eV too high. So a change in the barrier for electrons between insulators was no better than predicting none.", "caveats": ["By our own rule, a cell is partly crystallised if its cations' strongest Bragg peak is over half a perfect crystal's. Glassy ones have 0.15 to 0.4 of it, and some lie between.", "The hybrid's gaps of these glasses can miss those of real films by about 2 eV either way. Silica's is 9.9 eV against a measured 8.9 (Afanas'ev and Stesmans, 2000), and MgO's barriers on GaN are 2.3 eV for holes and 0.1 for electrons, against a measured 1.2 and 2.8 (Supardan and colleagues, 2019)."], "quench_ps": 13.8, "partly_crystallised": false, "density_g_cm3": 2.748, "optical_permittivity_zz": 2.86, "gap_ev": {"r2scan": 4.926, "hse06": 5.86, "dielectric_dependent_pbe0": 7.636, "dielectric_dependent_pbe0_with_vibrations": 7.304}, "cations": {"Sc": {"anions_around": 5.45, "median_bond_angstrom": 2.088}, "Si": {"anions_around": 4.05, "median_bond_angstrom": 1.631}}, "largest_force_left_ev_angstrom": 0.04, "structure_from_learned_potential": {"lattice_angstrom": [[11.589, 0.0, 0.0], [0.0, 11.589, 0.0], [0.0, 0.0, 11.589]], "sites_fractional": [["Si", 0.9175, 0.7219, 0.4724], ["O", 0.8069, 0.6861, 0.5534], ["O", 0.5525, 0.7021, 0.7796], ["Si", 0.5438, 0.7335, 0.9178], ["Sc", 0.1439, 0.5105, 0.8569], ["Si", 0.9323, 0.6663, 0.9062], ["O", 0.2274, 0.2157, 0.134], ["Sc", 0.6473, 0.8946, 0.3876], ["Sc", 0.508, 0.4889, 0.0952], ["O", 0.9116, 0.6447, 0.3293], ["Sc", 0.4107, 0.4644, 0.5439], ["O", 0.3456, 0.2664, 0.9705], ["O", 0.5547, 0.0235, 0.4854], ["Sc", 0.9719, 0.3982, 0.0337], ["Sc", 0.7752, 0.348, 0.2218], ["Sc", 0.4234, 0.3541, 0.8279], ["O", 0.7859, 0.3606, 0.3915], ["O", 0.1151, 0.0487, 0.4381], ["Sc", 0.4126, 0.0902, 0.4106], ["O", 0.5357, 0.6238, 0.9996], ["O", 0.7269, 0.1724, 0.8755], ["O", 0.0057, 0.6222, 0.5336], ["O", 0.1509, 0.3976, 0.0012], ["Si", 0.6394, 0.1774, 0.7654], ["O", 0.1936, 0.6872, 0.8232], ["O", 0.5003, 0.1829, 0.7989], ["Sc", 0.0215, 0.2906, 0.6977], ["O", 0.6614, 0.0691, 0.6801], ["O", 0.1841, 0.8262, 0.2536], ["O", 0.2071, 0.1183, 0.7976], ["O", 0.2026, 0.8525, 0.9848], ["O", 0.9966, 0.4369, 0.4078], ["O", 0.2688, 0.4841, 0.4365], ["O", 0.7078, 0.5249, 0.6599], ["Si", 0.6023, 0.1022, 0.1926], ["Si", 0.9922, 0.5223, 0.2944], ["O", 0.0029, 0.2326, 0.0974], ["O", 0.6445, 0.8547, 0.5781], ["O", 0.0778, 0.0377, 0.1868], ["O", 0.6402, 0.4067, 0.1487], ["Sc", 0.286, 0.5341, 0.2791], ["O", 0.353, 0.7107, 0.3292], ["O", 0.4729, 0.5483, 0.2749], ["O", 0.8375, 0.9177, 0.0273], ["Si", 0.2605, 0.3361, 0.0578], ["Si", 0.0966, 0.1761, 0.1816], ["O", 0.8057, 0.8144, 0.3774], ["O", 0.5628, 0.1187, 0.0544], ["Si", 0.3191, 0.8381, 0.2695], ["O", 0.3651, 0.0039, 0.9613], ["Sc", 0.6539, 0.274, 0.0162], ["O", 0.1487, 0.2459, 0.549], ["O", 0.4079, 0.7845, 0.9171], ["Sc", 0.0048, 0.9248, 0.0642], ["O", 0.3328, 0.4269, 0.1373], ["O", 0.9487, 0.2145, 0.4707], ["Si", 0.6156, 0.4196, 0.6494], ["O", 0.5632, 0.3921, 0.5253], ["O", 0.3395, 0.1076, 0.5953], ["O", 0.4718, 0.1345, 0.244], ["O", 0.4988, 0.4764, 0.7154], ["O", 0.5081, 0.6273, 0.4963], ["O", 0.3038, 0.5942, 0.6304], ["Sc", 0.3707, 0.0658, 0.7652], ["O", 0.316, 0.4917, 0.8626], ["O", 0.9348, 0.6425, 0.7723], ["O", 0.8983, 0.3786, 0.602], ["O", 0.1182, 0.5581, 0.2559], ["O", 0.5726, 0.7607, 0.3269], ["Sc", 0.0727, 0.9176, 0.3377], ["Si", 0.578, 0.9732, 0.6171], ["Si", 0.8991, 0.3467, 0.4645], ["Si", 0.088, 0.0502, 0.8115], ["O", 0.8197, 0.3176, 0.0272], ["O", 0.0293, 0.0483, 0.9418], ["Sc", 0.376, 0.6249, 0.7759], ["Si", 0.7571, 0.8055, 0.0296], ["O", 0.6652, 0.3045, 0.7108], ["Sc", 0.6333, 0.6857, 0.6154], ["O", 0.0985, 0.2339, 0.3099], ["Sc", 0.8826, 0.552, 0.6447], ["O", 0.5385, 0.3814, 0.9511], ["O", 0.1007, 0.4532, 0.6994], ["O", 0.4705, 0.9455, 0.6994], ["Sc", 0.3929, 0.1302, 0.0753], ["Si", 0.1365, 0.805, 0.8677], ["O", 0.3565, 0.9431, 0.3494], ["Sc", 0.1577, 0.54, 0.5592], ["O", 0.3758, 0.8538, 0.1378], ["O", 0.6446, 0.9828, 0.2448], ["O", 0.0117, 0.7833, 0.9327], ["O", 0.7583, 0.7454, 0.1592], ["O", 0.9759, 0.324, 0.8596], ["O", 0.8065, 0.6974, 0.9525], ["O", 0.3324, 0.3336, 0.6531], ["Si", 0.0811, 0.1796, 0.4387], ["O", 0.918, 0.4607, 0.1942], ["O", 0.7063, 0.1943, 0.1951], ["O", 0.9607, 0.8368, 0.2112], ["Si", 0.3414, 0.8733, 0.0043], ["Si", 0.294, 0.2355, 0.5619], ["Sc", 0.9015, 0.1838, 0.9233], ["O", 0.3465, 0.2509, 0.4344], ["O", 0.0041, 0.8274, 0.463], ["O", 0.0011, 0.5607, 0.9653], ["Si", 0.4874, 0.6599, 0.3592], ["O", 0.6309, 0.8286, 0.9728], ["O", 0.9858, 0.1232, 0.7467], ["O", 0.1183, 0.9121, 0.7798], ["Si", 0.8536, 0.7637, 0.2575]]}, "structure_after_r2scan": {"lattice_angstrom": [[11.792, 0.111, -0.08], [0.111, 11.679, -0.016], [-0.08, -0.016, 11.325]], "sites_fractional": [["Si", 0.9164, 0.7218, 0.4784], ["O", 0.8074, 0.6888, 0.5608], ["O", 0.5499, 0.7015, 0.7757], ["Si", 0.543, 0.7321, 0.9167], ["Sc", 0.1458, 0.5141, 0.8602], ["Si", 0.942, 0.6652, 0.913], ["O", 0.2279, 0.2107, 0.1326], ["Sc", 0.6476, 0.8919, 0.3849], ["Sc", 0.5049, 0.4876, 0.096], ["O", 0.9139, 0.6446, 0.3297], ["Sc", 0.4096, 0.4677, 0.5413], ["O", 0.3438, 0.2644, 0.9669], ["O", 0.551, 0.0182, 0.4812], ["Sc", 0.972, 0.3954, 0.0325], ["Sc", 0.7755, 0.3513, 0.2225], ["Sc", 0.4213, 0.3551, 0.8265], ["O", 0.791, 0.3708, 0.3954], ["O", 0.1056, 0.0479, 0.4449], ["Sc", 0.4094, 0.0891, 0.4092], ["O", 0.5321, 0.6217, 0.9969], ["O", 0.7267, 0.1737, 0.8748], ["O", 0.0024, 0.6207, 0.5399], ["O", 0.1495, 0.3921, 0.9982], ["Si", 0.6376, 0.1787, 0.7633], ["O", 0.1957, 0.6878, 0.8246], ["O", 0.5016, 0.1841, 0.7973], ["Sc", 0.0257, 0.2922, 0.6984], ["O", 0.6599, 0.07, 0.677], ["O", 0.1792, 0.8226, 0.2509], ["O", 0.2072, 0.1052, 0.8003], ["O", 0.2073, 0.8604, 0.9775], ["O", 0.0024, 0.4385, 0.4108], ["O", 0.2673, 0.4846, 0.4336], ["O", 0.7047, 0.5252, 0.6607], ["Si", 0.6066, 0.1034, 0.1935], ["Si", 0.993, 0.5225, 0.2941], ["O", 0.0069, 0.2285, 0.0896], ["O", 0.6445, 0.8546, 0.579], ["O", 0.0783, 0.0354, 0.1868], ["O", 0.6414, 0.4124, 0.1496], ["Sc", 0.2818, 0.5371, 0.2747], ["O", 0.3509, 0.7166, 0.3331], ["O", 0.4657, 0.5524, 0.2734], ["O", 0.8361, 0.9159, 0.0229], ["Si", 0.2588, 0.3317, 0.0571], ["Si", 0.0989, 0.1716, 0.1781], ["O", 0.8039, 0.8099, 0.3806], ["O", 0.5656, 0.1237, 0.0529], ["Si", 0.3113, 0.8399, 0.2697], ["O", 0.3727, 0.0038, 0.9618], ["Sc", 0.6554, 0.2756, 0.0172], ["O", 0.1528, 0.2468, 0.5482], ["O", 0.4097, 0.7858, 0.9155], ["Sc", 0.0002, 0.9248, 0.0643], ["O", 0.3294, 0.4223, 0.1381], ["O", 0.9525, 0.2219, 0.4758], ["Si", 0.6138, 0.422, 0.6484], ["O", 0.5613, 0.3978, 0.5205], ["O", 0.3413, 0.1111, 0.5941], ["O", 0.4767, 0.1293, 0.245], ["O", 0.4985, 0.4762, 0.7168], ["O", 0.5045, 0.6305, 0.4981], ["O", 0.3005, 0.5909, 0.6306], ["Sc", 0.3727, 0.0674, 0.7666], ["O", 0.3162, 0.4928, 0.8667], ["O", 0.9566, 0.6301, 0.7788], ["O", 0.9029, 0.3866, 0.6071], ["O", 0.1152, 0.5577, 0.253], ["O", 0.5691, 0.7606, 0.3253], ["Sc", 0.0721, 0.9152, 0.3428], ["Si", 0.5779, 0.9729, 0.617], ["Si", 0.9043, 0.3537, 0.4674], ["Si", 0.0864, 0.0459, 0.8076], ["O", 0.8203, 0.3154, 0.0321], ["O", 0.0243, 0.0442, 0.9378], ["Sc", 0.3735, 0.6242, 0.7781], ["Si", 0.7599, 0.8042, 0.0244], ["O", 0.6623, 0.3047, 0.7077], ["Sc", 0.6309, 0.6865, 0.6145], ["O", 0.0972, 0.2307, 0.3085], ["Sc", 0.8779, 0.5544, 0.6509], ["O", 0.5342, 0.3781, 0.9545], ["O", 0.1126, 0.4448, 0.7031], ["O", 0.4734, 0.9486, 0.7017], ["Sc", 0.3987, 0.1314, 0.0746], ["Si", 0.1369, 0.8058, 0.8654], ["O", 0.3402, 0.9492, 0.348], ["Sc", 0.1554, 0.5358, 0.5594], ["O", 0.3722, 0.8528, 0.1392], ["O", 0.6524, 0.9828, 0.2407], ["O", 0.0184, 0.7818, 0.9385], ["O", 0.7637, 0.7431, 0.156], ["O", 0.9679, 0.3254, 0.8586], ["O", 0.8139, 0.6998, 0.9437], ["O", 0.3363, 0.3351, 0.6495], ["Si", 0.0804, 0.1799, 0.4406], ["O", 0.9181, 0.4576, 0.1958], ["O", 0.7033, 0.1985, 0.2011], ["O", 0.9571, 0.8408, 0.2157], ["Si", 0.3429, 0.8755, 0.0019], ["Si", 0.2953, 0.2381, 0.5577], ["Sc", 0.9008, 0.1843, 0.9216], ["O", 0.3436, 0.2495, 0.4266], ["O", 0.0009, 0.8255, 0.4674], ["O", 0.0059, 0.5619, 0.9819], ["Si", 0.4829, 0.6641, 0.3584], ["O", 0.6325, 0.8227, 0.9703], ["O", 0.9909, 0.1263, 0.74], ["O", 0.1083, 0.9076, 0.7724], ["Si", 0.8556, 0.7634, 0.2586]]}, "run_times": ["r²SCAN and HSE06 on the channel's crystal in our DFT code (4 atoms): 11 s on 16 vCPUs (Intel Xeon).", "melt, quench and vibrations of the glass with PET-MAD, 6 runs (110 atoms): 1,724 to 2,504 s each on 4 vCPUs (AMD EPYC).", "r²SCAN relaxation of the glass in our DFT code, 6 runs (110 atoms): 144 to 370 s each on 16 vCPUs (AMD EPYC, Intel Xeon).", "levels of the glass in our DFT code, once with HSE06 and twice with dielectric-dependent PBE0, 6 runs (110 atoms): 204 to 1,012 s each on 16 vCPUs (AMD EPYC).", "melt and quench of the insulator on the channel with PET-MAD, 10 runs (298 atoms): 1,475 to 3,353 s each on 16 vCPUs (AMD EPYC).", "r²SCAN relaxation of the stack in our DFT code, 10 runs (388 atoms): 315 to 712 s each on 16 vCPUs (AMD EPYC, Intel Xeon)."]}